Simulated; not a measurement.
{"formula": "K2Cd(CN)4", "space_group": "Fd-3m", "property": "relaxed structure and ground state", "method": {"name": "MS2", "program": "VASP 6.6.1", "in_general": "The crystal is relaxed with density functional theory in VASP, a plane-wave PAW code, using MS2, a meta-GGA functional, with spin. DFT starts from a learned potential's guess (PET-MAD or PET-OMat) where that lies near the starting structure, and from the starting structure too where the guess goes far. A few collinear magnetic orders are tried wherever a moment survives, and the relaxation keeps the starting symmetry unless such an order lowers it. All this is at 0 K, for perfectly ordered crystals, without zero-point energy, spin–orbit coupling, a Hubbard U or long-range dispersion forces. VASP gives the energies, forces and stresses, and our own optimiser moves the atoms and the cell, with the stress corrected for the finite cutoff. In our tests, runs on one structure settled in states up to 0.17 eV per atom apart, and volumes were up to 8% too small."}, "values": {"volume_Å3_per_atom": 24.36, "density_g_per_cm3": 1.83, "formation_energy_eV_per_atom": -0.038, "band_gap_eV": 6.58, "least_direct_gap_eV": 6.66, "magnetic_order": "none"}, "structure": {"origin_choice": 2, "cell": {"a": 12.894}, "sites": [["K", "16c", 0, 0, 0], ["Cd", "8b", 0.375, 0.375, 0.375], ["C", "32e", 0.2761, 0.2761, 0.2761], ["N", "32e", 0.2241, 0.2241, 0.2241]], "relaxed_in": "MS2", "starting_structure": "a calculated one from the Materials Project", "before_relaxation": {"space_group": "Fd-3m", "origin_choice": 2, "cell": {"a": 13.063}, "sites": [["K", "16c", 0, 0, 0], ["Cd", "8b", 0.375, 0.375, 0.375], ["C", "32e", 0.2767, 0.2767, 0.2767], ["N", "32e", 0.2249, 0.2249, 0.2249]]}}, "notes_on_the_results": {"notes": ["Relaxed K₂Cd(CN)₄: space group Fd-3m, 22 atoms in the primitive cell, 24.36 Å³ per atom, 1.83 g/cm³", "Neighbours: K has 6 N at 2.93 Å [KN₆ octahedron, angles 76 to 104°]. Cd has 4 C at 2.21 Å [CdC₄ tetrahedron]. C has 1 N at 1.16 Å and 1 Cd at 2.21 Å (N–C–Cd 180°). N has 1 C at 1.16 Å and 3 K at 2.93 Å.", "Formation energy: −0.038 eV per atom, from bcc K (space group Im-3m), hcp Cd (space group P6_3/mmc), graphite (space group P6_3/mmc) and N₂ molecules.", "Magnetism: no moments survive from a start with parallel spins.", "Band gap (MS2): 6.58 eV, indirect, from X to Γ. The least direct gap is 6.66 eV, at X."]}, "run_times": {"this_calculation": ["The learned potential PET-MAD, first guess at the structure, which DFT may not use (22 atoms): 13 s on 4 vCPUs (AMD EPYC).", "VASP, MS2 single point, 2 runs (22 atoms): 6.2 min (2×2×2 k-mesh, spin-polarised, light settings) and 6.9 min (4×4×4 k-mesh) on 4 vCPUs (AMD EPYC).", "The learned potential PET-OMat, finite-difference Hessian to precondition DFT's relaxation (22 atoms): 5 s on 4 vCPUs (AMD EPYC).", "VASP, MS2 relaxation (22 atoms, 2×2×2 k-mesh, 3 steps): 5.2 min on 16 vCPUs (AMD EPYC).", "VASP, MS2 single point with band energies (22 atoms, 16 k-points, bands at 40 k-points): 8.4 min on 16 vCPUs (AMD EPYC).", "Together these used 4.5 vCPU-hours."]}}